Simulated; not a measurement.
{"formula": "Cs2SbHCl6", "space_group": "Cm", "property": "band gap", "method": {"name": "HSE06, without phonons or spin–orbit coupling, but for the values that name the coupling", "program": "dft", "known_error": "In our tests on 31 oxides and halides of Zn, Cd, Ga, In, Ge, Sn or Sb, HSE06's gap was nearly always narrower than the measured one, by 0.55 eV on average."}, "notes": ["HSE06's band edges were sought on its k-mesh, at points where the ground state's bands lie at or near their edges, and where its own levels pointed to a narrower gap. So a place that symmetry doesn't fix is usually taken from those bands, and is only rough.", "The change that spin–orbit coupling makes to the gap is from HSE06 made self-consistent with it.", "Coordinates of k are in the reciprocal axes of the conventional cell."], "caution": "The crystal's structure or ground state is in some doubt; see the notes after the results.", "structure": {"cell": {"a": 10.268, "b": 11.008, "c": 7.199, "beta": 133.99}, "sites": [["Cs", "4b", 0, 0.2443, 0], ["Sb", "2a", 0.4958, 0, 0.4963], ["H", "2a", 0.7966, 0, 0.2969], ["Cl", "2a", 0.266, 0, 0.0222], ["Cl", "2a", 0.2683, 0, 0.5165], ["Cl", "2a", 0.7891, 0, 0.4982], ["Cl", "2a", 0.7857, 0, 0.0647], ["Cl", "4b", 0.497, 0.238, 0.497]], "relaxed_in": "r²SCAN+rVV10", "starting_structure": "a calculated one from the Alexandria database"}, "values": {"band_gap_eV": 3.91, "gap_type": "indirect", "valence_top_at": "near k = (0, 0.5, 0.5)", "conduction_bottom_at": "zone-boundary point k = (0.5, 0.5, 0)", "least_direct_gap_eV": 4.23, "least_direct_gap_at": "zone-boundary point k = (0.5, 0.5, −0.5)", "band_gap_with_spin_orbit_eV": 3.84, "least_direct_gap_with_spin_orbit_eV": 4.15}, "ground_state": {"method": "r²SCAN+rVV10", "program": "dft", "energy_above_hull_meV_per_atom": 12, "band_gap_eV": 3.32, "band_gap_with_spin_orbit_eV": 3.25, "magnetic_order": "none"}, "notes_on_the_results": {"notes": ["The remaining notes are on the crystal's structure and ground state.", "The crystal's relaxation moved far from the starting structure."]}, "run_times": {"this_property": ["HSE06 single point with band energies, 2 runs (10 atoms, 16 k-points): 10 s (bands at 3 k-points) and 16 s (bands at 4 k-points) on 16 vCPUs.", "HSE06+SOC single point with band energies (10 atoms, 16 k-points, bands at 3 k-points): 78 s on 16 vCPUs (AMD EPYC).", "Together these used 28 vCPU-minutes."]}}